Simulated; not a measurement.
{"formula": "Rb3K3Te2S4", "space_group": "P-62m", "property": "spin–orbit splittings at the band edges", "method": {"name": "r²SCAN with spin–orbit coupling", "program": "dft", "known_error": "In our tests on 11 semiconductors with no atom heavier than tellurium, r²SCAN's split-off energies were typically 5% under the measured ones (in Carrier and Wei, arXiv:cond-mat/0403409), while its gaps are usually too narrow, and its spin splittings have had only one test against measurement (Sakano et al., arXiv:1205.3005)."}, "notes": ["The bands, and so the gap, were made self-consistent with spin–orbit coupling, with no atom moved.", "The remaining notes are on the crystal's structure and ground state.", "Without spin–orbit coupling, a narrow gap in r²SCAN+rVV10 of a compound of Sb, Te, Hg or Tl can be too wide as well as too narrow.", "With spin–orbit coupling a gap in r²SCAN+rVV10 is usually too narrow, so it needn't be nearer the real one than the gap without."], "structure": {"cell": {"a": 8.91, "c": 6.272}, "sites": [["Rb", "3f", 0.382, 0, 0], ["K", "3g", 0.6614, 0, 0.5], ["Te", "2e", 0, 0, 0.2218], ["S", "4h", "1/3", "2/3", 0.3293]], "relaxed_in": "r²SCAN+rVV10", "starting_structure": "a calculated one from the Open Quantum Materials Database"}, "values": {"r²SCAN_gap_without_the_coupling_eV": 0.72, "r²SCAN_gap_with_the_coupling_eV": 0.53, "valence_top_at": "Γ", "conduction_bottom_at": "A", "valence_spin_splitting_meV": 0, "valence_spin_splitting_coefficient_α_eV_Å": "under 0.05", "conduction_spin_splitting_meV": 0, "conduction_spin_splitting_coefficient_α_eV_Å": "under 0.05"}, "ground_state": {"method": "r²SCAN+rVV10", "program": "dft", "energy_above_hull_meV_per_atom": 30, "magnetic_order": "none"}, "notes_on_the_results": {"notes": ["Without the coupling, neither edge is a threefold level that lies clear of the other bands, so no split-off energy is given.", "Spins at the valence edge: the band's two branches lie within 1 meV of each other. Near Γ they have no splitting that is linear in k, or one with a coefficient under 0.05 eV Å.", "Spins at the conduction edge: the band's two branches lie within 1 meV of each other. Near A they have no splitting that is linear in k, or one with a coefficient under 0.05 eV Å."]}, "run_times": {"this_property": ["r²SCAN single point, 2 runs (12 atoms): 13 s (36 k-points) and 22 s (150 k-points) on 4 vCPUs (Intel Xeon).", "r²SCAN single point with band energies (12 atoms, 80 k-points, bands at 47 k-points): 20 s on 16 vCPUs (Intel Xeon).", "r²SCAN single point with band energies (12 atoms, 80 k-points, bands at 12 k-points): 31 s on 4 vCPUs (Intel Xeon).", "r²SCAN+SOC single point with band energies (12 atoms, 45 k-points, with a search for the band edges over many further k-points): 88 s on 16 vCPUs (Intel Xeon).", "Together these used 33 vCPU-minutes."]}}